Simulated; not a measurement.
{"formula": "SrLa2RhO6", "space_group": "P2_1/c", "property": "Bader charges", "method": {"name": "r²SCAN, with Bader's analysis of the density", "program": "our DFT code", "known_error": "In our tests on over 100 crystals, our DFT code's and VASP's mean charges of an element differed by 0.01 e in the median, and by about 0.3 e at most, in perchlorates, where our DFT code's match a calculation with all the electrons."}, "notes": ["A Bader charge is not an oxidation state: in a salt it's usually smaller, and in an alloy it also counts how the atoms share the space.", "Our own script averages the atoms' charges, and gives any maximum of the density on a bond between two like atoms of a non-metal or metalloid to those atoms.", "The remaining notes are on the crystal's structure and ground state.", "r²SCAN can choose the wrong magnetic order, or give one to a crystal that really has none."], "caution": "The crystal's structure or ground state is in some doubt; see the notes after the results.", "structure": {"cell": {"a": 5.722, "b": 6.114, "c": 9.998, "beta": 124.02}, "sites": [["Sr", "2a", 0, 0, 0], ["La", "4e", 0.2681, 0.0587, 0.7464], ["Rh", "2d", 0.5, 0, 0.5], ["O", "4e", 0.154, 0.0631, 0.2808], ["O", "4e", 0.2718, 0.6755, 0.0536], ["O", "4e", 0.4111, 0.2208, 0.0805]], "relaxed_in": "r²SCAN", "starting_structure": "a calculated one from the Alexandria database"}, "values": {"mean_charges_e": {"Sr": 1.55, "La": 2.13, "Rh": 1.62, "O": -1.24}, "mean_basin_volumes_Å3": {"Sr": 15.3, "La": 18.8, "Rh": 10.9, "O": 13.5}}, "ground_state": {"method": "r²SCAN", "program": "our DFT code", "energy_above_hull_meV_per_atom": 68, "magnetic_order": "ferromagnetic"}, "notes_on_the_results": {"notes": ["The remaining notes are on the crystal's structure and ground state.", "Without a U, the gap in r²SCAN of a compound with moments on an open d shell can be several times too narrow.", "The ground state leaves out spin–orbit coupling, which is strong on Rh, and can change or remove the moments, and with them the order and any gap."]}, "run_times": {"this_property": ["Our DFT code, r²SCAN single point with Bader charges (20 atoms, 144 k-points, spin-polarised): 54 s on 16 vCPUs (AMD EPYC)."]}}